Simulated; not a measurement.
{"formula": "C12H22F3OP", "space_group": "Cc", "property": "effective masses", "method": {"name": "r²SCAN+rVV10 without spin–orbit coupling or phonons, as the bare bands' conductivity masses, averaged over each edge's carriers at 300 K", "program": "The DFT code and BoltzTraP2 26.3.1"}, "notes": ["A carrier's mass is the harmonic mean over directions.", "The distance to the next band is the least at one k-point, among the states within 0.1 eV of the edge.", "A density-of-states mass gives the effective density of states at 300 K, and can lie under the conductivity mass where a band isn't parabolic.", "Values are capped at 50 mₑ. A heavier mass is only rough, and the interpolation's noise can make it far too light.", "Coordinates of k are in the reciprocal axes of the conventional cell.", "The remaining notes are on the crystal's structure and ground state.", "In a crystal of molecules, the gap in r²SCAN+rVV10 was typically 35 to 45% narrower than by G₀W₀ in our tests."], "structure": {"cell": {"a": 8.295, "b": 19.779, "c": 8.288, "beta": 101.03}, "sites": [["C", "4a", 0, 0.0392, 0], ["C", "4a", 0.015, 0.1105, 0.0726], ["C", "4a", 0.0239, 0.106, 0.2591], ["C", "4a", 0.0919, 0.4194, 0.9117], ["C", "4a", 0.1012, 0.1765, 0.7136], ["C", "4a", 0.2027, 0.2357, 0.1142], ["C", "4a", 0.2517, 0.1514, 0.8355], ["C", "4a", 0.304, 0.0817, 0.7826], ["C", "4a", 0.3635, 0.3478, 0.4967], ["C", "4a", 0.379, 0.1076, 0.1668], ["C", "4a", 0.3935, 0.2011, 0.8329], ["C", "4a", 0.4432, 0.1235, 0.3293], ["H", "4a", 0.0025, 0.1392, 0.6921], ["H", "4a", 0.0285, 0.1558, 0.3163], ["H", "4a", 0.0539, 0.2238, 0.7546], ["H", "4a", 0.1104, 0.0092, 0.0424], ["H", "4a", 0.1026, 0.2629, 0.0361], ["H", "4a", 0.131, 0.0774, 0.3197], ["H", "4a", 0.1394, 0.1859, 0.5963], ["H", "4a", 0.1865, 0.2359, 0.2414], ["H", "4a", 0.217, 0.0418, 0.7961], ["H", "4a", 0.2568, 0.3708, 0.5352], ["H", "4a", 0.3184, 0.2606, 0.1094], ["H", "4a", 0.3129, 0.0852, 0.6531], ["H", "4a", 0.3404, 0.3482, 0.3628], ["H", "4a", 0.355, 0.2534, 0.8449], ["H", "4a", 0.4249, 0.0672, 0.8503], ["H", "4a", 0.371, 0.2952, 0.5378], ["H", "4a", 0.4324, 0.0665, 0.1091], ["H", "4a", 0.3968, 0.4864, 0.5386], ["H", "4a", 0.4134, 0.4195, 0.7807], ["H", "4a", 0.4304, 0.1954, 0.714], ["H", "4a", 0.4747, 0.4599, 0.3659], ["H", "4a", 0.4994, 0.1904, 0.9301], ["P", "4a", 0.2133, 0.1498, 0.0484], ["O", "4a", 0.3998, 0.1671, 0.422], ["F", "4a", 0.0566, 0.4548, 0.0398], ["F", "4a", 0.1457, 0.4646, 0.8124], ["F", "4a", 0.2217, 0.3796, 0.9736]], "relaxed_in": "r²SCAN+rVV10", "starting_structure": "a measured one from the Crystallography Open Database"}, "values": {"electron_mass_mₑ": 20, "electron_masses_by_direction_mₑ": {"at 4° from [101]": 12, "along b": 20, "at 4° from [10−1]": "over 50"}, "electron_density_of_states_mass_mₑ": 11, "effective_density_of_conduction_states_at_300_K_per_cm3": 9.7e+20, "conduction_bottom_at": "zone-boundary point k = (0, 1, 0)", "distance_to_the_next_conduction_band_eV": 0.0, "hole_mass_mₑ": 19, "hole_masses_by_direction_mₑ": {"at 8° from the normal to the bc plane": 10, "at 8° from c": 19, "along b": "over 50"}, "hole_density_of_states_mass_mₑ": 14, "effective_density_of_valence_states_at_300_K_per_cm3": 1.3e+21, "valence_top_at": "near k = (0.38, 1, −0.09)", "distance_to_the_next_valence_band_eV": 0.0}, "ground_state": {"method": "r²SCAN+rVV10", "program": "dft", "energy_above_hull_meV_per_atom": 152, "magnetic_order": "none"}, "notes_on_the_results": {"notes": ["Electrons, whose edge lies at the zone-boundary point k = (0, 1, 0): 12.2 mₑ at 4° from [101], 19.5 along b and 59 at 4° from [10−1], with a harmonic mean of 20.0. Their density-of-states mass, with all bands and valleys, is 11.4 mₑ. At the edge's own wavevector, the next band lies 0.11 eV higher. Among the states within 0.1 eV of the edge, that vertical distance falls to zero.", "Holes, whose edge lies at a point near k = (0.38, 1, −0.09): 10.1 mₑ at 8° from the normal to the bc plane, 18.8 at 8° from c and 190 along b, with a harmonic mean of 19.0. Their density-of-states mass, with all bands and valleys, is 14.0 mₑ. At the edge's own wavevector, the next band lies 0.05 eV lower. Among the states within 0.1 eV of the edge, that vertical distance falls to zero.", "The remaining notes are on the crystal's structure and ground state.", "Its volume ends 6% smaller than in the measured structure from which it began. The calculation leaves out thermal and zero-point expansion."], "on_the_method": {"known_error": "We have no test on crystals of molecules or on bands as narrow as its electrons' and holes', whose masses depend strongly on the functional, and whose real carriers often hop as small polarons."}}, "run_times": {"this_property": ["r²SCAN+rVV10 single point with band energies, 5 runs (78 atoms, 20 k-points): from 23 s (bands at 2 k-points) to 3.8 min (bands at 320 k-points) on 16 vCPUs, summing to 8.2 min.", "BoltzTraP2, band interpolation and Boltzmann transport (78 atoms, 4 bands, 124 irreducible k-points): 3 s on 4 vCPUs (AMD EPYC).", "Together these used 2.2 vCPU-hours."]}}